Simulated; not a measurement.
{"step": "CCCH2CH2CH(O)CO* → CCCH2CH2CH(C)O* + O*", "face": "Ir(100)", "about": "Part of a network of reactions for the thermal atomic layer deposition of Ir on itself. The slab was cut from the crystal at rev-vdW-DF2's lattice (a = 3.859 Å), and is 7.7 Å thick, with its lowest 60% of atoms held. In rev-vdW-DF2 its surface energy is 22% above that of the lowest face that was tried, (111). In rev-vdW-DF2's tests of this slab with Cl, CO and an adatom, a finer k-mesh than the energies' moved an energy of adsorption by up to 0.009 eV (0.5%), a wider cell (where the site was the same) by 0.02 eV (0.9%), and more held layers by 0.06 eV (3.3%), where the percentages are of those energies' mean size. This face is as it was cut. A real clean Ir(100) takes on a denser, nearly hexagonal top layer, which many adsorbates undo, and which wasn't calculated.", "method": "Plane-wave PAW DFT in our DFT code. rev-vdW-DF2 made the structures and vibrations, from starts that learned potentials proposed, and r²SCAN+rVV10, optB88-vdW and RPBE are single points on those structures. optB88-vdW is close kin to rev-vdW-DF2, so their agreement shows little, and RPBE has no dispersion, so it binds large fragments too weakly. A star marks what is adsorbed. Each fragment is alone in its cell on a clean face, where a film that grows is crowded and rough. Energies are electronic, with no zero-point energy unless they say so. The slab is Ir80, with its lowest 48 atoms held, in a cell of 1.19 nm² by 25 Å, with a dipole correction. Its k-mesh is 2×2 shifted for structures and 3×3 shifted for energies, which are extrapolated from a Gaussian smearing of 0.2 eV. Each energy had a search for lower electronic states. rev-vdW-DF2's also tested for a magnet, and the other methods have spin only where it found one. Wavenumbers are with the slab held still, so by the reduced mass the stretch of a bond to one of its atoms is too low, by up to about half where that atom is much the lighter. Reactants and products are each at their lowest found, and apart, from runs that aren't among those timed here. Atoms count as bonded within 1.22 times the sum of their covalent radii plus 0.1 Å, and hollows of different stacking aren't told apart.", "search": "The learned potential PET-MAD began 18 scans and 40 guesses with the bonds half made, and refined the lowest, which it also tried at 24 other places. Another learned potential climbed from 32 copies of the lowest tops. DFT tried 3 of the lowest paths, and a lower one may exist. Moves between sites and conformers are taken to be faster than the step. One calculator jumped between all these structures, which is the likely cause of any warning on its trajectory's energy.", "known_errors": ["Against 15 barriers of small molecules on Ru, Rh, Ir and NiAl, derived from measurements (three are those of functionals that match molecular beams, one of them RPBE), the mean absolute error was 0.41 eV (46% of the mean size) in rev-vdW-DF2, 0.50 (55%) in r²SCAN+rVV10, 0.35 (39%) in optB88-vdW and 0.16 (18%) in RPBE. On average rev-vdW-DF2 put the 7 from the gas 0.56 eV (77%) too low, the 5 splittings on the surface 0.29 eV (31%) too low and the 3 recombinations 0.28 eV (22%) too high. In rev-vdW-DF2, 29 differences between them of over 0.2 eV (0.87 on average) were 58% off, and 86% had the right sign. So rev-vdW-DF2 missed our pass mark (0.2 eV and 25%, with differences under 50% off and 85% right in sign). RPBE met it. Trends between faces are barely tested. No measured case had a halogen, a precursor or a large ligand, or was on Mo or a silicide.", "A random 162 steps were searched again on PET-MAD alone, about three times as hard and from another seed. In rev-vdW-DF2 its top was over 0.1 eV lower (about 14% of a typical barrier) in 24, and that much higher in 11. Only 10 of the lower ones were converged saddles that lead to the products, and those were at most 0.5 eV lower.", "As a test of the program alone, VASP made r²SCAN+rVV10 single points on the same structures for 1099 steps of smaller fragments without spin. Its barriers differed from our DFT code's by a mean 0.004 eV (0.6% of their mean size), and by at most 0.03."], "outcome": "The top is a saddle that was converged on DFT's forces, with a negative curvature along its mode. DFT relaxations from its two sides gave the structures before and after it. Those could stop at 0.05 eV/Å, so either may be a shelf and no true minimum.", "top_above_the_reactants_eV": {"rev-vdW-DF2": 1.19, "r²SCAN+rVV10": 1.29, "optB88-vdW": 1.24, "RPBE": 1.45, "range": "0.26 eV, 20% of their mean size (0.10 eV without RPBE)"}, "reaction_energy_eV": {"rev-vdW-DF2": 0.1, "r²SCAN+rVV10": 0.11, "optB88-vdW": 0.2, "RPBE": 0.17, "range": "0.10 eV, 69% of their mean size (0.10 eV without RPBE)", "signs": "agree"}, "rates": {"about": "By transition-state theory, at kT/h over the highest in free energy of the top and the two sides, with no tunnelling, diffusion or count of equivalent paths. Where two fragments meet, a constant is per site, and is to be multiplied by both coverages. The adsorbate's atoms vibrate harmonically on a rigid slab, with imaginary modes and those under 50 cm⁻¹ raised to that, which understates the entropy of what is loosely bound.", "°C": [200, 300, 400], "forward": {"rev-vdW-DF2_zero_point_change_to_the_top_eV": -0.06, "rev-vdW-DF2_prefactor_over_the_top_at_300_°C_per_s": "1.7e+12", "log10_rate_constant_per_s": {"rev-vdW-DF2": [0.2, 2.3, 3.8], "r²SCAN+rVV10": [-0.8, 1.5, 3.1], "optB88-vdW": [-0.3, 1.9, 3.5], "RPBE": [-2.5, 0.1, 1.9], "range": [2.7, 2.2, 1.9], "range_without_RPBE": [1.0, 0.8, 0.7]}}, "backward": {"rev-vdW-DF2_zero_point_change_to_the_top_eV": 0.01, "rev-vdW-DF2_prefactor_over_the_top_at_300_°C_per_s": "2.1e+12", "log10_rate_constant_per_s": {"rev-vdW-DF2": [0.6, 2.6, 4.1], "r²SCAN+rVV10": [-0.3, 1.9, 3.4], "optB88-vdW": [1.2, 3.1, 4.5], "RPBE": [-1.4, 1.0, 2.7], "range": [2.6, 2.1, 1.8], "range_without_RPBE": [1.5, 1.2, 1.1]}}}, "in_rev-vdW-DF2": {"apart": {"CCCH2CH2CH(O)CO*": "C to 3 Ir; C to 2 Ir; O to 2 Ir; C to 1 Ir", "CCCH2CH2CH(C)O*": "C to 3 Ir; C to 2 Ir; C to 4 Ir; O to 1 Ir", "O*": "O to 2 Ir"}, "along_the_path": {"before": {"eV_against_the_top_on_the_structures_mesh": -1.04, "parting_C12–O13_Å": 1.22, "bonded": "C to 3 Ir; C to 2 Ir; O to 2 Ir; C to 1 Ir"}, "top": {"eV_against_the_top_on_the_structures_mesh": 0.0, "parting_C12–O13_Å": 1.92, "bonded": "C to 3 Ir; C to 2 Ir (×2); O to 2 Ir (×2)"}, "after": {"eV_against_the_top_on_the_structures_mesh": -0.92, "parting_C12–O13_Å": 3.13, "bonded": "C to 3 Ir; C to 2 Ir (×2); O to 2 Ir (×2)"}}, "at_the_top": {"bonds_to_the_slab_Å": {"C1–Ir(s)": [1.94, 2.01, 2.48], "C2–Ir(s)": [2.12, 2.12], "O11–Ir(s)": [2.16, 2.2], "C12–Ir(s)": [1.94, 1.99], "O13–Ir(s)": [2.07, 2.08]}, "own_bonds_Å": {"C1–C2": 1.41, "C2–C3": 1.49, "C3–C6": 1.55, "C6–C9": 1.54, "C9–O11": 1.5, "C9–C12": 1.52}, "bader_charge_e": -1.56, "bader_charges_e": {"C1": -0.32, "C2": -0.21, "C3": 0.07, "C6": 0.04, "C9": 0.41, "O11": -0.85, "C12": -0.15, "O13": -0.72}, "work_function_eV": {"clean": 5.81, "with_it": 5.01}, "d_band_centre_of_the_bonded_atoms_when_clean_eV": -2.02, "largest_move_of_a_slab_atom_Å": 0.2, "wavenumbers_cm-1": "379i 159 191 204 252 258 302 340 360 395 418 441 482 496 541 554 637 659 729 823 861 929 984 1001 1073 1134 1183 1204 1253 1295 1302 1335 1409 1423 2938 2945 2953 2987 3001", "structure_Å": "C1 0.00 0.00 1.18; C2 0.13 -1.33 1.62; C3 0.52 -1.78 2.99; H4 0.70 -2.86 2.99; H5 -0.29 -1.57 3.70; C6 1.79 -1.00 3.44; H7 1.52 0.04 3.69; H8 2.17 -1.47 4.37; C9 2.95 -0.94 2.44; H10 3.91 -0.94 2.97; O11 2.96 0.38 1.72; C12 2.94 -1.98 1.33; O13 2.90 -3.90 1.51; Ir(s) -1.22 -1.86 0.08; Ir(s) -1.27 0.97 0.08; Ir(s) 1.48 0.95 0.20; Ir(s) 1.44 -1.85 0.04; Ir(s) 4.28 0.88 0.09; Ir(s) 4.33 -1.83 -0.02; Ir(s) 4.27 -4.52 0.10; Ir(s) 1.52 -4.52 0.09"}}, "run_times": ["a search for a fragment's poses with the learned potential PET-MAD (93 atoms): 1,013 s on 16 vCPUs (Intel Xeon).", "a search for a step's saddles with the learned potential PET-MAD (93 atoms): 465 s on 16 vCPUs (Intel Xeon).", "rev-vdW-DF2 search for a saddle and its ends in our DFT code, with the learned potential PET-MAD choosing the steps (93 atoms): 1,432 s on 16 vCPUs (Intel Xeon).", "rev-vdW-DF2 relaxation of a slab in our DFT code (80 atoms): 58 s on 16 vCPUs (Intel Xeon).", "rev-vdW-DF2 single point on a slab in our DFT code, with a search for lower electronic states, 3 runs (80 to 93 atoms): 29 to 854 s each on 16 vCPUs (AMD EPYC, Intel Xeon).", "r²SCAN+rVV10 single point on a slab in our DFT code, with a search for lower electronic states, 2 runs (80 to 93 atoms): 193 to 214 s each on 16 vCPUs (AMD EPYC).", "optB88-vdW single point on a slab in our DFT code, with a search for lower electronic states, 2 runs (80 to 93 atoms): 49 to 89 s each on 16 vCPUs (AMD EPYC).", "RPBE single point on a slab in our DFT code, with a search for lower electronic states, 2 runs (80 to 93 atoms): 56 to 136 s each on 16 vCPUs (AMD EPYC, Intel Xeon).", "searches for saddles and their ends with a learned potential, and not DFT (93 atoms): 5 s on one shared H100.", "rev-vdW-DF2 force constants of an adsorbate by finite differences in our DFT code, 3 runs (93 atoms): 598 to 1,622 s each on 16 vCPUs (AMD EPYC, Intel Xeon)."]}